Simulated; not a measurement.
{"formula": "TiMoN2", "space_group": "P4/mmm", "property": "surface energy and work function", "of": {"face": "(1 0 0)", "termination": "half a plane of MoN, with TiN at 1.52 Å beneath it as cut"}, "method": {"name": "r²SCAN on a slab", "program": "dft", "known_error": "In our r²SCAN tests on four faces of Fe and Ni, work functions were 0.25 to 1.0 eV too low, and Fe's mean surface energy matched measurement; other magnets' are untested."}, "notes": ["The slab was started in the crystal's magnetic order, and no other was tried at the face.", "The surface stress is rough: in our test on one face of a metal, it went from 0.8 to 1.9 N/m with the mesh and the thickness.", "The moments are sizes, for each element's outermost atoms, however deep those lie. Each is within a sphere whose radius is about 0.4 of its atom's shortest bond, so a change in that bond at the face changes the value by that alone.", "The cut leaves half of one plane on each side, and a face that ends in a whole plane can have very different values.", "The slab is bare and stoichiometric. A learned potential (PET-OMat) chose its cut and starting positions, from which r²SCAN relaxed it, with its middle held. A reconstruction may have been missed, and no other thickness was tried."], "caution": "Some of these results are doubtful; see the notes after them.", "values": {"surface_energy_J_per_m2": null, "work_function_eV": 3.64, "tensile_surface_stress_averaged_over_directions_N_per_m": 3.9, "outer_atoms_move_out_from_slab_middle_A": {"Mo": -0.42, "N": -0.19}, "moment_within_spheres_of_topmost_atoms_μB": {"Mo": 0.0}, "their_moment_within_spheres_in_the_crystal_μB": {"Mo": 0.66}}, "structure": {"cell": {"a": 3.03, "c": 4.3}, "sites": [["Ti", "1a", 0, 0, 0], ["Mo", "1d", 0.5, 0.5, 0.5], ["N", "1b", 0, 0, 0.5], ["N", "1c", 0.5, 0.5, 0]], "relaxed_in": "r²SCAN", "starting_structure": "an ordered model of a disordered alloy, made by putting other elements into a structure from the Materials Project or the Crystallography Open Database and relaxing it with the learned potential PET-OMat", "slab": {"atoms": 32, "thickness_A": 12.1, "surface_cell": {"a": 4.3, "b": 6.06, "gamma": 90.0}}}, "ground_state": {"method": "r²SCAN", "program": "dft", "energy_above_hull_meV_per_atom": 195, "magnetic_order": "antiferromagnetic"}, "notes_on_the_results": {"notes": ["Relaxed in a learned potential, the crystal would itself distort in this face's cell. That may have lowered the surface energy by up to 0.51 J/m², so it isn't given as a value. The slab's free planes may have distorted too, so its other values are less sure.", "The cut breaks 30.7 Ti–Mo (3.04 Å), 15.4 Mo–Mo (3.03 Å), 15.4 Mo–N (2.14 Å), 15.4 Ti–N (2.14 Å) and 7.7 Ti–Ti (3.03 Å) bonds per nm², for the two new faces together.", "The remaining notes are on the crystal's structure and ground state.", "Only some starts reach its moments, and DFT often gives such a metal moments that the real one lacks, so this one's may not be real."]}, "run_times": {"this_property": ["The learned potential PET-OMat, first guess at the structure, which DFT may not use (8 atoms): 9 s on 4 vCPUs (Intel Xeon).", "The learned potential PET-OMat, screening and relaxations of candidate slabs, 3 runs (at most 96 atoms): from 36 s (1 face) to 1.7 min (12 faces) on 16 vCPUs (Intel Xeon), summing to 2.9 min.", "r²SCAN relaxation in a fixed cell, 5 runs (spin-polarised, cell with vacuum): from 32 s (24 atoms, 81 k-points, 6 steps) to 91 s (32 atoms, 54 k-points, 7 steps) on 16 vCPUs (AMD EPYC), summing to 4.8 min.", "r²SCAN single point, 6 runs (spin-polarised): from 8 s (8 atoms, 2,704 k-points) to 66 s (32 atoms, 117 k-points, cell with vacuum) on 16 vCPUs (AMD EPYC), summing to 3.0 min.", "Together these used 2.9 vCPU-hours.", "These runs were for 3 cuts of its faces together."]}}